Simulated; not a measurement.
{"material": "amorphous In₆₈Sn₃₂ oxide", "nominal_atomic_percent": {"In": 25.56, "O": 62.41, "Sn": 12.03}, "how_its_cells_were_made": "The learned potential PET-MAD-S 1.6 cooled 6 melts of about 100 atoms (starting temperature 3600 to 4000 K) at 79 to 260 K/ps, with its pressure corrected to DFT's, to 45% of their starting temperature, and then to 300 K in a few ps. VASP, in r²SCAN+rVV10 without spin, then relaxed each glass's atoms and volume at 0 K. Springs kept the hot anions from pairing. So fast a quench leaves more disorder than a real glass has, and the composition may really crystallise or unmix.", "cell": "Number 2 of 6. One cell's values scatter about the glass's.", "atoms_in_the_cell": {"In": 26, "O": 63, "Sn": 12}, "structure": {"method": "A learned potential's quench, last relaxed in r²SCAN+rVV10 by our DFT code.", "cubic_cell_side_angstrom": 11.066, "positions_angstrom": {"In": [[3.96, 1.77, 4.61], [3.43, 7.71, 0.6], [1.2, 1.18, 3.2], [9.47, 0.61, 0.03], [9.42, 6.19, 2.71], [2.58, 8.06, 7.51], [2.79, 0.7, 7.45], [9.39, 3.39, 4.9], [7.01, 8.26, 3.52], [8.59, 6.1, 9.86], [1.17, 6.26, 5.07], [11.05, 7.25, 0.22], [4.79, 4.09, 6.96], [1.14, 2.7, 6.1], [1.31, 2.43, 10.16], [8.81, 3.55, 0.86], [4.85, 0.09, 9.95], [2.04, 4.78, 2.31], [8.09, 9.59, 8.48], [6.57, 4.21, 3.84], [6.0, 5.84, 1.28], [9.44, 8.5, 5.6], [5.26, 6.91, 8.97], [9.1, 2.48, 8.67], [6.15, 3.37, 9.82], [4.15, 2.5, 1.49]], "O": [[4.57, 10.94, 7.92], [1.62, 6.07, 0.63], [7.02, 6.03, 8.37], [2.61, 0.76, 9.73], [1.47, 8.75, 0.93], [8.4, 8.21, 10.09], [4.94, 1.97, 10.74], [6.08, 9.53, 2.1], [8.85, 2.16, 6.66], [7.19, 10.89, 7.11], [5.84, 6.25, 3.43], [3.1, 7.14, 9.54], [8.36, 6.98, 4.49], [7.29, 8.34, 6.69], [2.24, 10.28, 3.07], [7.72, 4.47, 5.61], [4.01, 5.65, 0.79], [1.73, 9.92, 7.79], [2.18, 0.91, 5.33], [7.87, 2.3, 10.42], [0.69, 1.49, 7.88], [8.28, 9.78, 4.27], [5.35, 5.96, 6.1], [3.8, 9.98, 0.46], [7.87, 1.7, 4.27], [9.22, 0.32, 9.01], [9.38, 4.51, 8.68], [5.73, 3.75, 2.02], [10.3, 7.98, 2.01], [1.46, 6.38, 7.14], [2.56, 3.53, 0.4], [10.39, 2.45, 10.45], [3.15, 2.82, 6.81], [4.66, 8.35, 7.61], [8.54, 4.28, 2.95], [6.22, 2.75, 7.79], [0.21, 8.15, 4.65], [7.16, 4.86, 10.91], [11.05, 2.35, 4.39], [2.95, 5.43, 4.12], [10.64, 6.91, 9.35], [8.48, 10.31, 1.27], [4.47, 0.81, 2.76], [5.37, 0.41, 5.43], [0.28, 5.45, 3.33], [4.53, 4.78, 9.07], [9.7, 5.5, 0.64], [10.7, 10.76, 3.2], [5.5, 3.04, 5.19], [5.23, 8.87, 4.63], [2.69, 2.82, 3.09], [7.62, 7.28, 1.69], [9.33, 1.72, 1.83], [3.69, 7.96, 2.67], [0.12, 10.37, 10.29], [5.58, 7.62, 10.94], [9.9, 9.47, 7.34], [1.36, 4.32, 9.07], [9.53, 6.64, 6.82], [2.78, 7.83, 5.43], [1.33, 1.13, 1.09], [6.64, 10.17, 10.02], [11.06, 4.41, 6.16]], "Sn": [[11.03, 10.71, 8.3], [0.64, 9.05, 2.94], [7.16, 8.92, 0.46], [2.8, 5.17, 10.21], [10.94, 5.51, 7.93], [5.63, 9.75, 6.5], [6.94, 1.61, 6.16], [8.74, 0.26, 3.09], [1.88, 10.59, 0.15], [4.24, 9.91, 2.76], [4.26, 6.92, 4.5], [7.56, 6.28, 6.44]]}}, "density": {"method": "The volume that VASP's r²SCAN+rVV10 gave after the learned potential's quench.", "known_error": "It was 4% from the measured density (root mean square) in 45 oxide glasses and dense films.", "g_per_cm3": 6.64}, "thermal_conductivity": {"method": "Calculated by the harmonic theory of Allen and Feldman, in r²SCAN+rVV10 without spin, by our plane-wave PAW DFT code. That relaxed the cell's atoms again at its volume, to 0.003 eV/Å, and found its force constants by perturbation theory, at 500 eV and Γ. They were interpolated to 4×4×4 wavevectors, with the long-ranged forces of the Born charges. A mode's diffusivity sums its couplings to the others by the heat flux, and we gave that sum's delta function a Gaussian's standard deviation of 0.98 meV, which is four spacings of the lower half of the modes. The modes have Bose–Einstein statistics, and the structure is frozen at every temperature. Anharmonicity, the long free paths of sound waves, any electrons' heat and a film's interfaces are left out.", "known_error": "It usually reads low, and it failed its check on films. For about 55 bulk oxide glasses at room temperature, it gave a median 0.8 of the measured value, and 0.65 to 1.1 for eight in ten. About a quarter of those were measured as diffusivities, which we multiplied by our own heat capacities. For 19 oxide and nitride films the median was 0.8 too, but that range was 0.5 to 1.6, and it predicted the changes between one laboratory's films no better than assuming none. In–Zn and In–Ga–Zn oxides read 0.45 to 0.75, and no oxide of Hf or Zr could be checked. Other temperatures are nearly unchecked, and the cold values can be much lower still, as Si₃N₄'s was at 100 K.", "cautions": ["Some of these results are doubtful; see the notes after them."], "at_300_k_w_per_m_k": 0.768, "along_x_y_and_z_at_300_k_w_per_m_k": [0.752, 0.773, 0.781], "by_temperature_w_per_m_k": {"100 K": 0.432, "150 K": 0.568, "200 K": 0.661, "250 K": 0.724, "300 K": 0.768, "400 K": 0.822, "500 K": 0.851, "600 K": 0.868}, "notes_on_the_results": {"cautions": ["In this cell, the Bragg reflections are near or over our limit for a glass, so there may be some crystalline order."]}}, "dielectric_response": {"method": "Perturbation theory in r²SCAN+rVV10 by our DFT code, on a shifted 2×2×2 mesh, with the ions' part from the harmonic modes at Γ. One soft mode can dominate that part in a cell.", "known_error": "These weren't themselves checked against measurements. In 356 oxide cells both constants were a median 2% above those of a method in VASP, whose static constant erred by about 25% against measured oxides. That one was 1.6 to 1.8 times too high for five of nine films with much La or Zr, and only 0.4 to 0.6 of the four highest measured constants, those of Nb₂O₅, SrTa₂O₆, LaLuO₃ and a bismuth borate.", "electronic_dielectric_constant": 4.37, "static_dielectric_constant": 14.5, "mean_born_charges_e": {"In": 3.28, "O": -2.12, "Sn": 4.02}}, "notes_on_the_results": {"remarks": ["3 of the 6 melts showed Bragg peaks at first, and ended amorphous only when cooled again, faster."]}, "run_times": ["r²SCAN+rVV10 relaxation, perturbation theory with a field and Allen–Feldman sums in our DFT code (101 atoms): 654 s on 16 vCPUs (AMD EPYC)."]}